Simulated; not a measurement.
{"formula": "AgBiMo4O14", "space_group": "I4", "property": "Bader charges", "method": {"name": "r²SCAN, with Bader's analysis of the density", "program": "our DFT code", "known_error": "In our tests on over 100 crystals, our DFT code's and VASP's mean charges of an element differed by 0.01 e in the median, and by about 0.3 e at most, in perchlorates, where our DFT code's match a calculation with all the electrons."}, "notes": ["Sites are numbered by element in the order of the structure's list, and are given only where an element's atoms differ by 0.05 e or more.", "A Bader charge is not an oxidation state: in a salt it's usually smaller, and in an alloy it also counts how the atoms share the space.", "Our own script averages the atoms' charges, and gives any maximum of the density on a bond between two like atoms of a non-metal or metalloid to those atoms.", "The values leave out spin–orbit coupling.", "The remaining notes are on the crystal's structure and ground state.", "r²SCAN puts Cu's and Ag's filled d levels too high, so such a compound's gap is typically 0.8 to 1.5 eV too narrow, and can close.", "With spin–orbit coupling a gap in r²SCAN is usually too narrow, so it needn't be nearer the real one than the gap without."], "values": {"mean_charges_e": {"Ag": 0.83, "Bi": 2.22, "Mo": 2.72, "O": -1.0}, "charges_of_unlike_sites_e": {"O1": -1.12, "O2": -0.92, "O3": -1.01, "O4": -1.0}, "mean_basin_volumes_Å3": {"Ag": 18.5, "Bi": 16.1, "Mo": 11.7, "O": 17.8}}, "structure": {"cell": {"a": 8.939, "c": 8.26}, "sites": [["Ag", "2a", 0, 0, 0.0025], ["Bi", "2a", 0, 0, 0.4089], ["Mo", "8c", 0.1226, 0.3333, 0.7178], ["O", "4b", 0, 0.5, 0.1828], ["O", "8c", 0.0656, 0.2449, 0.8917], ["O", "8c", 0.1039, 0.2095, 0.5556], ["O", "8c", 0.1097, 0.8091, 0.2365]], "relaxed_in": "r²SCAN", "starting_structure": "a calculated one from the Open Quantum Materials Database"}, "ground_state": {"method": "r²SCAN", "program": "our DFT code", "energy_above_hull_meV_per_atom": 45, "magnetic_order": "none"}, "run_times": {"this_property": ["Our DFT code, r²SCAN single point with Bader charges (20 atoms, 108 k-points): 34 s on 4 vCPUs (AMD EPYC)."]}}